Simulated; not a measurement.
{"formula": "Co6Al5Si", "space_group": "Cmmm", "property": "magnetic moments under pressure", "method": {"name": "r²SCAN, from cells of slightly less and more volume with the shape and atoms relaxed, at 0 K", "program": "dft", "known_error": "In our tests of r²SCAN on three strongly magnetic metals, the net moment's fall with pressure was within 12% of the measured one in two of them, but three times too small in YFe₂, and in 29 crystals whose d ln m/d ln V was 1 or more, another meta-GGA found no magnetic order in half, and typically differed by a factor of two in the rest."}, "notes": ["The remaining notes are on the crystal's structure and ground state.", "r²SCAN can give a metal moments that are too large, or that the real one lacks, and can choose the wrong order."], "structure": {"cell": {"a": 4.016, "b": 12.056, "c": 5.549}, "sites": [["Co", "4k", 0, 0, 0.2591], ["Co", "8n", 0, 0.3372, 0.2541], ["Al", "2b", 0.5, 0, 0], ["Al", "4i", 0, 0.1672, 0], ["Al", "4j", 0, 0.169, 0.5], ["Si", "2c", 0.5, 0, 0.5]], "relaxed_in": "r²SCAN", "starting_structure": "a calculated one from the Alexandria database"}, "values": {"log_moment_slope_with_log_volume": 2.21, "hydrostatic_bulk_modulus_GPa": 192}, "ground_state": {"method": "r²SCAN", "program": "dft", "energy_above_hull_meV_per_atom": 0, "magnetic_order": "antiferromagnetic"}, "notes_on_the_results": {"notes": ["With 2% less and more volume (steps of 0.02 in ln V), and the shape and atoms relaxed, in the same magnetic order, the pressure changes by +4.02 and −3.67 GPa, which is a bulk modulus of 192 GPa. Each 1% of volume changes a by 0.35%, b by 0.35% and c by 0.30%.", "The integral of the spin density's size, which is 0.40 μB per atom, changes by −4.35% when squeezed and by +4.51% when stretched, so d ln m/d ln V is 2.21."]}, "run_times": {"this_property": ["r²SCAN relaxation in a fixed cell, 6 runs (12 atoms, 648 k-points, spin-polarised): from 26 s (1 step) to 69 s (4 steps) on 16 vCPUs (AMD EPYC), summing to 4.8 min."]}}